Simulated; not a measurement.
{"formula": "MgSc2S4", "space_group": "Fd-3m", "property": "point defect", "of": {"defect": "Co on Mg's site"}, "method": {"name": "HSE06 supercell at one k-point, with the atoms held where r²SCAN left them after a search in PBEsol, and corrected for its size", "program": "VASP 6.6.1, with our DFT code for the band gap and the permittivities, and pydefect 0.10.1 for the correction", "known_error": "Twelve levels of V to Ni in five semiconductors, none an oxide or halide, lay 0.2 eV too near the valence band on average and up to 0.75."}, "notes": ["Where Co has a partly filled d or f shell, its levels are less sure, since its structures and spins are r²SCAN's, and a hybrid too can misplace such a shell.", "Only the nearest neighbours are listed, so longer bonds may be left out.", "The remaining notes are on the crystal's structure and ground state.", "The gap in r²SCAN is typically 20 to 30% too narrow, by our tests."], "caution": "Some of these results are doubtful; see the notes after them.", "values": {"host_band_gap_eV": 2.63, "stable_charges": [0], "transition_levels": []}, "structure": {"origin_choice": 2, "cell": {"a": 10.663}, "sites": [["Mg", "8a", 0.125, 0.125, 0.125], ["Sc", "16d", 0.5, 0.5, 0.5], ["S", "32e", 0.2577, 0.2577, 0.2577]], "relaxed_in": "r²SCAN", "starting_structure": "a measured one from the Crystallography Open Database"}, "ground_state": {"method": "r²SCAN", "program": "our DFT code", "energy_above_hull_meV_per_atom": 0, "magnetic_order": "none"}, "notes_on_the_results": {"notes": ["Charges from +3 to −1 were calculated, in a supercell of 56 atoms whose images lie 10.7 Å apart. There, at one mean-value k-point, away from Γ, VASP relaxed 22 defect structures with PBEsol, and then, with r²SCAN, the best at each charge that the defect held. A relaxation stops, often at its first step in the second functional, once it is predicted to gain under 4 meV more in the first or 8 meV in the second, and that gain is counted. One that runs out of steps may have up to 50 meV left. The size correction (after Kumagai and Oba) uses a static permittivity of 13.9.", "VASP then ran HSE06 on four of the defect's structures and on the perfect cell, with the atoms held. Those are the states that were stable in r²SCAN or might become so, and the hybrid hasn't tested any other charge. The valence-band top is the perfect cell's highest level, moved by r²SCAN's step from its k-point to the true top, and the gap of 2.6 eV is HSE06's by our DFT code.", "The defect is neutral at every Fermi level, with no level found in the gap. No positive state was found to be stable in the gap (though the crossing (+1/0) lies only 0.29 eV inside the valence band). No negative state was found to be stable in the gap (though the crossing (0/−1) lies only 0.11 eV inside the conduction band).", "Counting from the valence-band top, the study from r²SCAN's energies, in the same gap, has (+1/0) at 0.32 eV; (0/−1) at 2.33 eV.", "At a charge of 0, with three unpaired electrons and 94% of the atoms' spin on one Co, it has 4 S at 2.35 Å, where Mg had 4 S at 2.45 Å.", "HSE06 often makes so wide a gap too narrow, by a few tenths of an eV or, in the widest, by over 2 eV, so levels may lie further from one edge or both than is given, and one just inside the true gap may be missed."]}, "run_times": {"this_property": ["Our DFT code, r²SCAN single point (14 atoms, 3×3×3 k-mesh): 5 s on 4 vCPUs (AMD EPYC).", "Our DFT code, HSE06 single point (14 atoms, 3×3×3 k-mesh): 14 s on 16 vCPUs (AMD EPYC).", "Our DFT code, r²SCAN single point with band energies (14 atoms, 4×4×4 k-mesh, bands at 4 k-points): 10 s on 4 vCPUs (AMD EPYC).", "Our DFT code, r²SCAN DFPT Γ-point phonons, permittivity and Born charges with their ground state (14 atoms, 4×4×4 k-mesh, further k-points of its own for the field's response): 40 s on 16 vCPUs (AMD EPYC).", "pydefect, finite-size charge corrections, 29 runs: 2 to 3 s each on 4 vCPUs, summing to 72 s.", "Its runs, timed or not, include those on the perfect crystal, and the semilocal search for the defect's structures."]}}